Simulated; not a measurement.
{"formula": "Ni2InAs", "space_group": "Pbcm", "property": "orbital make-up of the electronic states", "method": {"name": "r²SCAN, with Löwdin's projections of the states", "program": "our DFT code", "known_error": "In our tests on 61 crystals, our DFT code and VASP agreed within 0.05 eV on a centre and 1 point on a share nine times in ten, but another choice of orbitals often changes a share by 10 to 60% of itself, and typically moves a centre by 0.1 eV, or by 0.3 for an early metal's d and 0.7 for a metal's p."}, "notes": ["Our DFT code projects the states on free atoms' orbitals, made orthogonal by Löwdin's method, and our own script averages over energy, so counts and shares are approximate.", "A shell's centre is the mean energy of the middle 80% of its filled states, over all its element's atoms, and its marks are the means around their 10% and 90% points. Its count includes its share of the bonds, so a formally empty shell has one too.", "Energies are from the Fermi level, and states are counted down to −12 eV, or −17 for In 5s, In 5p, As 4s and As 4p. A shell may have gaps between its marks, so its centre is a mean and needn't be a level. Weight in a distant band can pull a mark far out, and the centre too.", "Densities of states are of both spins, and are converged to about 5%, except beside narrow peaks and in dips. Those at the Fermi level are averaged over about 0.1 eV, so beside a steep edge they take in its tail.", "The rest of the states lies in shells that aren't named, such as most elements' outer s, or in no orbital, as between the atoms. Most metals' empty p shells aren't projected on, so their neighbours' counts and shares take in part of that weight.", "These states are calculated without spin–orbit coupling, which would split In 5p."], "structure": {"cell": {"a": 7.507, "b": 6.463, "c": 5.07}, "sites": [["Ni", "4c", 0.0933, 0.25, 0], ["Ni", "4c", 0.6687, 0.25, 0], ["In", "4d", 0.3863, 0.1007, 0.25], ["As", "4d", 0.1256, 0.5624, 0.25]], "relaxed_in": "r²SCAN", "starting_structure": "a calculated one from the Alexandria database"}, "values": {"filled_shells": {"Ni 3d": {"electrons_per_atom": 8.9, "centre_eV": -2.13, "lower_mark_eV": -3.8, "upper_mark_eV": -1.0}, "In 5s": {"electrons_per_atom": 1.3, "centre_eV": -5.72, "lower_mark_eV": -8.4, "upper_mark_eV": -2.2}, "In 5p": {"electrons_per_atom": 2.1, "centre_eV": -3.59, "lower_mark_eV": null, "upper_mark_eV": -0.8}, "As 4s": {"electrons_per_atom": 1.7, "centre_eV": -11.78, "lower_mark_eV": -13.2, "upper_mark_eV": -6.1}, "As 4p": {"electrons_per_atom": 3.7, "centre_eV": -4.35, "lower_mark_eV": -6.7, "upper_mark_eV": -1.2}}, "states_at_the_fermi_level_per_eV_per_atom": 0.55, "mean_states_per_eV_per_atom_in_ranges_from_the_fermi_level": {"−1.5 to 0 eV": 0.85, "−0.3 to 0 eV": 0.57, "0 to 0.3 eV": 0.53, "0 to 1.5 eV": 0.39}, "shares_at_the_fermi_level_percent": {"Ni 3d": 57, "As 4p": 18, "In 5p": 16, "In 5s": 3, "As 4s": 2, "the rest": 4}, "states_at_the_fermi_level_per_eV_per_atom_of_its_element": {"Ni 3d": 0.63, "In 5s": 0.062, "In 5p": 0.35, "As 4s": 0.048, "As 4p": 0.41}}, "ground_state": {"method": "r²SCAN", "program": "our DFT code", "energy_above_hull_meV_per_atom": 18, "magnetic_order": "none"}, "notes_on_the_results": {"notes": ["Part of In 5p lies far down, among the s bands, which pull its lower mark down to −8.7 eV, so that isn't given as a value.", "Within 1.5 eV of the Fermi level the density of states, per eV and atom and averaged over about 0.1 eV, is highest (2.13) at the lower end of that range. Within 1.5 eV of the Fermi level it is lowest (0.27) at +1.30 eV.", "The remaining notes are on the crystal's structure and ground state.", "The crystal's relaxation began in space group P2_1/c with 16 atoms in the primitive cell, and ended within 0.03 Å of the higher symmetry of space group Pbcm."]}, "run_times": {"this_property": ["Our DFT code, r²SCAN single point with density of states (16 atoms, 210 k-points, 1,170-point k-mesh for the density of states): 80 s on 16 vCPUs (AMD EPYC)."]}}